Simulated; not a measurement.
{"formula": "NdNi2As2", "space_group": "P4/nmm", "property": "orbital make-up of the electronic states", "method": {"name": "r²SCAN, with Löwdin's projections of the states", "program": "our DFT code", "known_error": "In our tests on 61 crystals, our DFT code and VASP agreed within 0.05 eV on a centre and 1 point on a share nine times in ten, but another choice of orbitals often changes a share by 10 to 60% of itself, and typically moves a centre by 0.1 eV, or by 0.3 for an early metal's d and 0.7 for a metal's p."}, "notes": ["Our DFT code projects the states on free atoms' orbitals, made orthogonal by Löwdin's method, and our own script averages over energy, so counts and shares are approximate.", "A shell's centre is the mean energy of the middle 80% of its filled states, over all its element's atoms, and its marks are the means around their 10% and 90% points. Its count includes its share of the bonds, so a formally empty shell has one too.", "Energies are from the Fermi level, and states are counted down to −12 eV, or −17 for Nd 5d, As 4s and As 4p. A shell may have gaps between its marks, so its centre is a mean and needn't be a level. Weight in a distant band can pull a mark far out, and the centre too.", "Densities of states are of both spins, and are converged to about 5%, except beside narrow peaks and in dips. Those at the Fermi level are averaged over about 0.1 eV, so beside a steep edge they take in its tail.", "The rest of the states lies in shells that aren't named, such as most elements' outer s, or in no orbital, as between the atoms. Most metals' empty p shells aren't projected on, so their neighbours' counts and shares take in part of that weight.", "The d shell of Nd is wide enough to take in part of the neighbours' states, so its weight in the filled states and at the Fermi level can be too high.", "The remaining notes are on the crystal's structure and ground state.", "Nd is calculated as trivalent, with its 4f electrons held in the core, so their moment and levels are left out. Its PAW file is pslibrary's, regenerated with an added f projector that was set by agreement with VASP."], "caution": "The crystal's structure or ground state is in some doubt; see the notes after the results.", "values": {"filled_shells": {"Nd 5d": {"electrons_per_atom": 2.4, "centre_eV": null, "lower_mark_eV": null, "upper_mark_eV": -0.5}, "Ni 3d": {"electrons_per_atom": 8.9, "centre_eV": -2.15, "lower_mark_eV": -4.1, "upper_mark_eV": -0.9}, "As 4s": {"electrons_per_atom": 1.6, "centre_eV": -11.9, "lower_mark_eV": -13.3, "upper_mark_eV": -6.9}, "As 4p": {"electrons_per_atom": 3.7, "centre_eV": -4.33, "lower_mark_eV": -6.4, "upper_mark_eV": -1.4}}, "states_at_the_fermi_level_per_eV_per_atom": 0.34, "mean_states_per_eV_per_atom_in_ranges_from_the_fermi_level": {"−1.5 to 0 eV": 0.74, "−0.3 to 0 eV": 0.42, "0 to 0.3 eV": 0.34, "0 to 1.5 eV": 0.3}, "shares_at_the_fermi_level_percent": {"Ni 3d": 51, "As 4p": 25, "Nd 5d": 17, "As 4s": 2, "the rest": 5}, "states_at_the_fermi_level_per_eV_per_atom_of_its_element": {"Nd 5d": 0.3, "Ni 3d": 0.43, "As 4s": 0.021, "As 4p": 0.21}}, "structure": {"origin_choice": 2, "cell": {"a": 4.199, "c": 9.373}, "sites": [["Nd", "2c", 0.25, 0.25, 0.2475], ["Ni", "2a", 0.75, 0.25, 0], ["Ni", "2c", 0.25, 0.25, 0.617], ["As", "2b", 0.75, 0.25, 0.5], ["As", "2c", 0.25, 0.25, 0.8717]], "relaxed_in": "r²SCAN", "starting_structure": "a measured one from the Crystallography Open Database"}, "ground_state": {"method": "r²SCAN", "program": "our DFT code", "energy_above_hull_meV_per_atom": 0, "magnetic_order_without_4f_moments": "none"}, "notes_on_the_results": {"notes": ["Part of Nd 5d lies far down, among the s bands, which pull its lower mark down to −9.4 eV, and can pull its centre too, which comes out at −3.14 eV, so neither is given as a value.", "Within 1.5 eV of the Fermi level the density of states, per eV and atom and averaged over about 0.1 eV, is highest (1.67) at the lower end of that range. Within 1.5 eV of the Fermi level it is lowest (0.19) at +1.20 eV.", "The remaining notes are on the crystal's structure and ground state.", "Learned potentials relaxed some other structures of this formula and put them higher, and DFT didn't calculate them, so one may still be lower."]}, "run_times": {"this_property": ["Our DFT code, r²SCAN single point with density of states (10 atoms, 324 k-points, 1,792-point k-mesh for the density of states): 17 s on 16 vCPUs (AMD EPYC)."]}}